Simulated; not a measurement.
{"formula": "CsBiFeCl6", "space_group": "C2", "property": "orbital make-up of the electronic states", "method": {"name": "r²SCAN+U+rVV10 (U = 2.5 eV on Fe), with Löwdin's projections of the states", "program": "our DFT code", "known_error": "In our tests on eleven compounds of Cr to Ni, VASP's U, which acts on other orbitals than our DFT code's, gave the d states 1 to 9 points more of the valence edge, in one made the lowest empty state another band's, and moved the d states' centre up by up to 0.4 eV and the anion's p down by up to 0.6 in the five where those were compared, while another choice of orbitals often changes a share by 10 to 60% of itself."}, "notes": ["Our DFT code projects the states on free atoms' orbitals, made orthogonal by Löwdin's method, and our own script averages over energy, so counts and shares are approximate.", "A shell's centre is the mean energy of the middle 80% of its filled states, over all its element's atoms, and its marks are the means around their 10% and 90% points. Its count includes its share of the bonds, so a formally empty shell has one too.", "Energies are from the valence-band top, and states are counted down to −12 eV, or −17 for Cs 5p, Bi 6s, Bi 6p and Cl 3p. A shell may have gaps between its marks, so its centre is a mean and needn't be a level. Weight in a distant band can pull a mark far out, and the centre too.", "The U lowers the filled states of the shell that it acts on and raises the empty ones, so these figures depend on its size.", "The shares of the highest filled and the lowest empty state are means over any states that are degenerate with them. Those within 0.3 eV can differ, since a flatter band nearby can outweigh that state.", "The rest of the states lies in shells that aren't named, such as most elements' outer s, or in no orbital, as between the atoms. Most metals' empty p shells aren't projected on, so their neighbours' counts and shares take in part of that weight.", "The empty d shell of Cs isn't projected on, so the other atoms' shares take in part of that weight.", "These states are calculated without spin–orbit coupling, which would split Bi 6p and Cs 5p.", "The remaining notes are on the crystal's structure and ground state.", "The crystal's structure is within 0.1 Å of space group P312.", "In our tests on five chlorides and bromides, the gap in r²SCAN with a U was up to 1.5 eV too narrow.", "With spin–orbit coupling a gap in r²SCAN+U+rVV10 is usually too narrow, so it needn't be nearer the real one than the gap without.", "r²SCAN+U+rVV10 can choose the wrong magnetic order, or give one to a crystal that really has none.", "With a U, an order of the d orbitals can distort a crystal far more than it really does."], "caution": "The crystal's structure or ground state is in some doubt; see the notes after the results.", "values": {"filled_shells": {"Cs 5p": {"electrons_per_atom": 6.0, "centre_eV": -7.1, "lower_mark_eV": -7.1, "upper_mark_eV": -6.8}, "Bi 6s": {"electrons_per_atom": 2.0, "centre_eV": -9.49, "lower_mark_eV": -13.5, "upper_mark_eV": -1.9}, "Bi 6p": {"electrons_per_atom": 1.8, "centre_eV": null, "lower_mark_eV": null, "upper_mark_eV": -3.0}, "Fe 3d": {"electrons_per_atom": 6.2, "centre_eV": -3.58, "lower_mark_eV": -5.2, "upper_mark_eV": -0.4}, "Cl 3p": {"electrons_per_atom": 5.6, "centre_eV": -2.54, "lower_mark_eV": -4.3, "upper_mark_eV": -1.4}}, "shares_within_0.3_eV_of_the_valence_band_top_percent": {"Fe 3d": 81, "Cl 3p": 17, "Bi 6s": 1, "the rest": 1}, "shares_within_0.3_eV_of_the_conduction_band_bottom_percent": {"Fe 3d": 89, "Bi 6p": 4, "Cl 3p": 4, "the rest": 3}, "shares_of_the_highest_filled_state_percent": {"Fe 3d": 74, "Cl 3p": 23, "Bi 6s": 3, "the rest": 1}, "shares_of_the_lowest_empty_state_percent": {"Fe 3d": 87, "Bi 6p": 5, "Cl 3p": 4, "the rest": 4}, "other_spins_edge_below_the_valence_band_top_eV": 0.85, "other_spins_edge_above_the_conduction_band_bottom_eV": 0.43, "top_and_bottom_have_opposite_spins": false}, "structure": {"cell": {"a": 6.765, "b": 11.741, "c": 7.638, "beta": 90.23}, "sites": [["Cs", "2a", 0, 0, 0], ["Bi", "2b", 0, 0.3325, 0.5], ["Fe", "2b", 0, 0.6673, 0.5], ["Cl", "4c", 0.1296, 0.5136, 0.6931], ["Cl", "4c", 0.1648, 0.8101, 0.6919], ["Cl", "4c", 0.2017, 0.181, 0.6971]], "relaxed_in": "r²SCAN+U+rVV10 (U = 2.5 eV on Fe)", "starting_structure": "a calculated one from the Alexandria database"}, "ground_state": {"method": "r²SCAN+U+rVV10", "program": "our DFT code", "energy_above_hull_meV_per_atom": 46, "magnetic_order": "ferromagnetic", "kind_of_order_is_decided_in_this_method": false}, "notes_on_the_results": {"notes": ["Part of Bi 6p lies far down, among the s bands, which pull its lower mark down to −14.9 eV, and can pull its centre too, which comes out at −5.42 eV, so neither is given as a value.", "The highest energy at which Cs 5p holds most of the states is −7.05 eV, and the next band begins 1.75 eV above that.", "The remaining notes are on the crystal's structure and ground state.", "The crystal's relaxation began in space group P312 with 9 atoms in the primitive cell, and didn't keep that symmetry.", "The magnetic order is undecided, since the lowest states are too close to rank with confidence.", "The electrons with a U may settle in several states, and this is the lowest that a search found in this cell."]}, "run_times": {"this_property": ["Our DFT code, r²SCAN+U+rVV10 single point with density of states (9 atoms, 100 k-points, 800-point k-mesh for the density of states, spin-polarised): 2.1 min on 16 vCPUs (Intel Xeon)."]}}